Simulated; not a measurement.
{"formula": "WS2", "space_group": "R3m", "property": "point defect", "of": {"defect": "W on S's site", "site": ["S", "3a", 0, 0, 0.4168]}, "method": {"name": "HSE06 supercell at one k-point, with the atoms held where r²SCAN+rVV10 left them after a search in PBEsol, and corrected for its size, with a higher spin's energy counted from its closed shell's by a second code", "program": "VASP 6.6.1, with our DFT code for the band gap and the permittivities, our DFT code for the step to the valence-band top, our DFT code for the energy of a higher spin against its closed shell, and pydefect 0.10.1 for the correction", "known_error": "This sort of defect wasn't checked systematically, but donors' levels deeper than 0.1 eV were 0.3 eV from measured ones on average, and anion vacancies' 0.5 eV. Any check of this hybrid's levels against measurement, here or in the notes, used r²SCAN's step from the supercell's highest filled level to the valence-band top. None was repeated with the hybrid's own step, which is used here. That step is calculated in our DFT code, and is taken to be the same in VASP. None of those checks against measurement had a state whose energy was counted from its closed shell's by a second code, as one is here."}, "notes": ["Charges from +2 to −4 were calculated, in a supercell of 48 atoms whose images lie 9.6 Å apart. There, at one mean-value k-point, away from Γ, VASP relaxed 25 defect structures with PBEsol, and then, with r²SCAN+rVV10, the best at each charge that the defect held. A relaxation stops, often at its first step in the second functional, once it is predicted to gain under 4 meV more in the first or 8 meV in the second, and that gain is counted. One that runs out of steps may have up to 50 meV left. The size correction (after Kumagai and Oba) uses a static permittivity of 5.5 to 13.4 by axis. Of two sites it is on the one that is lowest at a charge of 0, by 0.60 eV in PBEsol. Its other charges were started only there, and on another site its levels may differ.", "Where W has a partly filled d or f shell, its levels are less sure, since its structures and spins are r²SCAN's, and a hybrid too can misplace such a shell.", "The remaining notes are on the crystal's structure and ground state.", "The gap in r²SCAN+rVV10 is typically 20 to 30% too narrow, by our tests.", "With spin–orbit coupling a gap in r²SCAN+rVV10 is usually too narrow, so it needn't be nearer the real one than the gap without."], "caution": "Some of these results are doubtful; see the notes after them.", "values": {"host_band_gap_eV": 1.61, "stable_charges": [1, 0, -1], "further_charges_may_be_stable": true, "transition_levels": [{"charges": "+1/0", "above_valence_band_eV": 0.42, "below_conduction_band_eV": 1.18}, {"charges": "0/-1", "above_valence_band_eV": null, "below_conduction_band_eV": null}]}, "structure": {"cell": {"a": 3.172, "c": 18.714}, "sites": [["W", "3a", 0, 0, 0], ["S", "3a", 0, 0, 0.2499], ["S", "3a", 0, 0, 0.4168]], "relaxed_in": "r²SCAN+rVV10", "starting_structure": "a measured one from the Crystallography Open Database"}, "ground_state": {"method": "r²SCAN+rVV10", "program": "our DFT code", "energy_above_hull_meV_per_atom": 0, "magnetic_order": "none"}, "notes_on_the_results": {"notes": ["VASP then ran HSE06 on five of the defect's structures and on the perfect cell, with the atoms held. Those are the states that were stable in r²SCAN or might become so, and the hybrid hasn't tested any other charge. The valence-band top is the perfect cell's highest level, moved by HSE06's own step from its k-point to the true top, and the gap of 1.6 eV is HSE06's by our DFT code. These values leave out spin–orbit coupling, which narrows the ground state's gap by 0.13 eV. The step from the perfect cell's highest filled level to the valence-band top is 0.62 eV, by two HSE06 runs in our DFT code on r²SCAN+rVV10's structures: the perfect supercell at its one k-point, and the crystal's own cell on a k-mesh. Having only one k-point shifts that level, usually downwards through the exact exchange, and counting the step from it cancels that error.", "As the Fermi level rises through the gap, the defect's charge seems to go from +1 to 0, then −1. (+1/0) lies 0.42 eV above the valence-band top and 1.18 eV below the conduction-band bottom.", "At a charge of 0, with two unpaired electrons and 67% of the atoms' spin on one W, it has 3 W at 2.50 to 2.83 Å and 3 S at 2.68 to 2.95 Å, where S had 3 W at 2.41 Å, and lies 0.7 Å off the site. At a charge of −1, with one unpaired electron and 58% of the atoms' spin on one W, it has 3 S at 2.41 to 2.71 Å and 1 W at 2.51 Å, where S had 3 W at 2.41 Å, and lies 0.9 Å off the site. At a charge of +1, with one unpaired electron and 68% of the atoms' spin on one W, it has 3 W at 2.49 to 2.84 Å and 3 S at 2.57 to 2.92 Å, where S had 3 W at 2.41 Å, and lies 0.7 Å off the site.", "Where a closed shell's last filled and first empty orbitals lay close in energy and were at least partly localised, our DFT code relaxed it in r²SCAN+rVV10 both without spin and as a triplet. For the charge of 0, where they lay 0.81 eV apart, the triplet was then relaxed in VASP too, and there it lies 0.10 eV lower than the closed shell, and so takes its place. So the spin at 0 is unsure in r²SCAN+rVV10. For the charge of −2, where they lay 0.25 eV apart, the triplet was then relaxed in VASP too, and there it lies 0.05 eV higher than the closed shell. So the spin at −2 is unsure in r²SCAN+rVV10. Our DFT code then ran HSE06 on both spins, each held at its own structure in r²SCAN+rVV10. The higher spin's energy is VASP's for the closed shell plus our DFT code's difference, and its atoms' spins are our DFT code's, by Hirshfeld's partition. In HSE06 the triplet at 0 is 0.18 eV lower than the closed shell, and takes its place. In HSE06 the triplet at −2 is 0.05 eV higher than the closed shell, but the triplet is kept, since the other's wide orbital gains too much by exchange with itself in so small a cell. That is too near for HSE06 to settle the spin. No state with opposed spins and no net moment was sought.", "Each charge's spin was chosen in PBEsol, unless a triplet was run as above, and at a k-point that splits degenerate levels, so a higher one may be the true one. An electron that might trap itself beside it wasn't sought. Only the nearest neighbours are listed, so longer bonds may be left out.", "The study in r²SCAN has these doubts, which the hybrid hasn't tested. A separate search, for the crystal's doping limits, found this defect lower, with a formation energy at the valence-band top of 5.87 eV at a charge of −1, though perhaps on another site. So a stable charge or a level may be missing or wrong here.", "The level (0/−1) lies so near the conduction-band bottom that the charge −1 may not be stable.", "At some charges this defect may have a lower structure than the one that is described here, on this site or another. So the values that this is likeliest to change aren't given, and the others are for the structures that were found."]}, "run_times": {"this_property": ["Our DFT code, r²SCAN single point, 2 runs (3 atoms): 2 s (196 k-points) and 3 s (722 k-points) on 4 vCPUs (AMD EPYC).", "Our DFT code, r²SCAN single point with band energies, 3 runs (3 atoms): from 3 s (196 k-points, bands at 37 k-points) to 4 s (196 k-points, bands at 151 k-points) on 4 vCPUs (AMD EPYC), summing to 10 s.", "Our DFT code, HSE06 single point with band energies (3 atoms, 432 k-points, bands at 2 k-points): 15 s on 16 vCPUs (AMD EPYC).", "Our DFT code, r²SCAN DFPT Γ-point phonons, permittivity and Born charges with their ground state (3 atoms, 338 k-points, further k-points of its own for the field's response): 11 s on 4 vCPUs (AMD EPYC).", "pydefect, finite-size charge corrections, 36 runs: 2 to 4 s each on 4 vCPUs (AMD EPYC), summing to 78 s.", "Our DFT code, r²SCAN+rVV10 relaxation of a supercell's atoms, to compare its spins, 4 runs (48 atoms, 1 k-point): from 35 s (2 steps) to 3.6 min (spin-polarised, 5 steps) on 4 vCPUs (Intel Xeon), summing to 8.0 min.", "Our DFT code, HSE06 single point of a supercell, to compare its spins, 4 runs (48 atoms, 1 k-point): from 42 s to 4.7 min (spin-polarised) on 4 vCPUs (Intel Xeon), summing to 9.2 min.", "Our DFT code, HSE06 single point of the perfect supercell for the step to the valence-band top (48 atoms, 1 k-point): 11 s on 16 vCPUs (Intel Xeon).", "Our DFT code, HSE06 single point with band edges for the step to the valence-band top (3 atoms, 324 k-points): 8 s on 16 vCPUs (Intel Xeon).", "Its runs, timed or not, include those on the perfect crystal, and the semilocal search for the defect's structures."]}}